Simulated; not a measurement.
{"formula": "Pd8Ga2Te", "space_group": "C2/m", "property": "optical response and colour of a metal", "method": {"name": "r²SCAN", "program": "dft", "known_error": "In our tests on 21 metals, its reflectance near 633 nm missed the measured one by 4 percentage points in the median, but by 19 to 28 in copper, TiN and AuAl₂, and in an earlier test by 38 in VN."}, "notes": ["The spectrum is that of independent particles, without local fields or spin–orbit coupling. The free electrons' damping isn't calculated, but taken as 0.1 eV. The transitions between bands are smeared by 0.1 eV, and their lifetimes, which would smooth peaks and dips, are left out.", "A reflectance is a flat surface's at normal incidence, and the colour is that of its mirror reflection in daylight. They and ε are means over polarisations. The film is free-standing and has that mean ε, and the sunlight is AM1.5G. The sphere is far smaller than the wavelength, and a value for a range is a mean over photon energy.", "The lowest plasmon is taken as the first energy at which ε₁ rises through zero with an ε₂ under 2, or under 5 if that zero is sharp."], "values": {"unscreened_plasma_energy_of_free_electrons_eV": 4.54, "least_unscreened_plasma_energy_over_polarisations_eV": 3.72, "polarisation_of_plasmon_and_onset": "in the direction in which the crystal conducts best", "lowest_plasmon_eV": null, "interband_onset_eV": null, "reflectance_percent": {"450 nm": 49, "550 nm": 54, "633 nm": 56, "650 nm": 56}, "permittivity_at_633_nm": {"ε1": -3.6, "ε2": 18}, "interband_ε2": {"0.5 eV": 68, "0.75 eV": 41, "1 eV": 30, "1.25 eV": 24, "1.5 eV": 22, "2 eV": 17, "3 eV": 11, "5 eV": 5.9}, "plasmonic_quality_−ε1/ε2_at_633_nm": 0.2, "colour_CIELAB": {"L*": 79, "a*": 0, "b*": 5, "C*": 5}, "sunlight_absorbed_by_an_opaque_piece_percent": 39, "daylight_through_a_10_nm_film_percent": 28, "width_of_hyperbolic_range_eV": 0.0, "absorption_of_a_small_sphere_in_water_um2_per_um3": {"400 to 700 nm": 19, "700 to 1350 nm": 6.0}, "mean_interband_ε2_from_800_to_2500_nm": 33}, "structure": {"cell": {"a": 14.762, "b": 4.05, "c": 6.15, "beta": 109.06}, "sites": [["Pd", "4i", 0.0961, 0, 0.4674], ["Pd", "4i", 0.1718, 0, 0.9466], ["Pd", "4i", 0.306, 0, 0.7108], ["Pd", "4i", 0.4687, 0, 0.252], ["Ga", "4i", 0.3087, 0, 0.3122], ["Te", "2a", 0, 0, 0]], "relaxed_in": "r²SCAN", "starting_structure": "a calculated one from the Alexandria database"}, "ground_state": {"method": "r²SCAN", "program": "dft", "energy_above_hull_meV_per_atom": 16, "magnetic_order": "none"}, "notes_on_the_results": {"notes": ["The free electrons' plasma energy is 4.54 eV (5.0 at 9° from c, 4.8 along b and 3.7 nearly perpendicular to the bc plane). The plasmon is given for light polarised in the direction in which the crystal conducts best. That polarisation's ε₁ first rises through zero at 5.97 eV, but with an ε₂ of 4.7 that is too damped to count as a plasmon. With such a loss a zero counts only if its width is under a fifth of its energy, and this one's width is more than that energy. That polarisation has no plasmon up to 24 eV.", "For light polarised in the direction in which the crystal conducts best, the ε₂ of the transitions between bands is already over 1 at 0.3 eV, the lowest energy that is looked at, so no onset is given.", "At 633 nm, depending on the polarisation, the reflectance runs from 52 to 62%, a contrast of 9 points by the unrounded values.", "The absorption of a small sphere of it in water has no strong, clear peak between 0.5 and 5 eV, but rises to 73 μm² per μm³ by 5 eV. The sphere's plasmon needs ε₁ near −3.5 and a small ε₂.", "From 5.61 eV to 6.59 eV, ε₁ is negative for one polarisation and positive for another. But to count as hyperbolic it has to be larger in size than ε₂ in both, and no such range is 0.05 eV wide. Within that stretch it comes nearest at 6.25 eV, where ε is −0.32 + 4.7i along b and 0.29 + 4.3i at 29° from a."]}, "run_times": {"this_property": ["r²SCAN single point with independent-particle optics (11 atoms, 405 k-points, 188 bands, k·p interpolation between the k-points): 91 s on 16 vCPUs (AMD EPYC)."]}}